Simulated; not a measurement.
{"formula": "ZnCr2Se2S2", "space_group": "F-43m", "property": "orbital make-up of the electronic states", "method": {"name": "r²SCAN, with Löwdin's projections of the states", "program": "our DFT code", "known_error": "In our tests on 61 crystals, our DFT code and VASP agreed within 0.05 eV on a centre and 1 point on a share nine times in ten, but another choice of orbitals often changes a share by 10 to 60% of itself, and typically moves a centre by 0.1 eV, or by 0.3 for an early metal's d and 0.7 for a metal's p."}, "notes": ["Our DFT code projects the states on free atoms' orbitals, made orthogonal by Löwdin's method, and our own script averages over energy, so counts and shares are approximate.", "A shell's centre is the mean energy of the middle 80% of its filled states, over all its element's atoms, and its marks are the means around their 10% and 90% points. Its count includes its share of the bonds, so a formally empty shell has one too.", "In our tests against measurement (in arXiv:1505.05245 and arXiv:2007.11150), r²SCAN put the d states of Zn and Cd 1.6 to 3.2 eV too high.", "Energies are from the valence-band top, and states are counted down to −17 eV. A shell may have gaps between its marks, so its centre is a mean and needn't be a level. Weight in a distant band can pull a mark far out, and the centre too.", "The shares of the highest filled and the lowest empty state are means over any states that are degenerate with them. Those within 0.3 eV can differ, since a flatter band nearby can outweigh that state.", "The rest of the states lies in shells that aren't named, such as most elements' outer s, or in no orbital, as between the atoms. Most metals' empty p shells aren't projected on, so their neighbours' counts and shares take in part of that weight.", "These states are calculated without spin–orbit coupling, which would split Se 4p.", "The remaining notes are on the crystal's structure and ground state.", "r²SCAN can choose the wrong magnetic order, or give one to a crystal that really has none."], "caution": "The crystal's structure or ground state is in some doubt; see the notes after the results.", "structure": {"cell": {"a": 10.255}, "sites": [["Zn", "4a", 0, 0, 0], ["Zn", "4c", 0.25, 0.25, 0.25], ["Cr", "16e", 0.6199, 0.6199, 0.6199], ["Se", "16e", 0.8652, 0.8652, 0.8652], ["S", "16e", 0.3839, 0.3839, 0.3839]], "relaxed_in": "r²SCAN", "starting_structure": "a calculated one from the Materials Project"}, "values": {"filled_shells": {"Zn 3d": {"electrons_per_atom": 10.0, "centre_eV": -6.84, "lower_mark_eV": -7.0, "upper_mark_eV": -6.3}, "Cr 3d": {"electrons_per_atom": 4.7, "centre_eV": -2.12, "lower_mark_eV": -5.0, "upper_mark_eV": -0.9}, "Se 4p": {"electrons_per_atom": 4.7, "centre_eV": -2.77, "lower_mark_eV": -5.2, "upper_mark_eV": -0.8}, "S 3p": {"electrons_per_atom": 4.9, "centre_eV": -3.08, "lower_mark_eV": -5.3, "upper_mark_eV": -1.0}}, "shares_within_0.3_eV_of_the_valence_band_top_percent": {"Se 4p": 45, "S 3p": 35, "Cr 3d": 17, "Zn 3d": 1, "the rest": 3}, "shares_within_0.3_eV_of_the_conduction_band_bottom_percent": {"Cr 3d": 62, "S 3p": 11, "Se 4p": 10, "the rest": 17}, "shares_of_the_highest_filled_state_percent": {"Se 4p": 55, "S 3p": 39, "Cr 3d": 2, "Zn 3d": 2, "the rest": 2}, "shares_of_the_lowest_empty_state_percent": {"Cr 3d": 63, "S 3p": 14, "Se 4p": 9, "the rest": 14}}, "ground_state": {"method": "r²SCAN", "program": "our DFT code", "energy_above_hull_meV_per_atom": 11, "magnetic_order": "antiferromagnetic"}, "notes_on_the_results": {"notes": ["The remaining notes are on the crystal's structure and ground state.", "In its magnetic order, a distortion strains the crystal by up to 0.3% and shifts atoms by up to 0.01 Å, which is averaged out in the structure that is given.", "Without a U, the gap in r²SCAN of a compound with moments on an open d shell can be several times too narrow."]}, "run_times": {"this_property": ["Our DFT code, r²SCAN single point with density of states (28 atoms, 48 k-points, 384-point k-mesh for the density of states, spin-polarised): 4.5 min on 16 vCPUs (AMD EPYC)."]}}